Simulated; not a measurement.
{"formula": "TlPO3", "space_group": "P2_1/c", "property": "band gap", "method": {"name": "HSE06, without phonons or spin–orbit coupling, but for the values that name the coupling", "program": "dft", "known_error": "In our tests on 56 compounds of Tl, Pb or Bi, HSE06 without spin–orbit coupling missed the measured gap by 0.5 eV on average, and was usually too wide."}, "notes": ["HSE06's band edges were sought on its k-mesh, at points where the ground state's bands lie at or near their edges, and where its own levels pointed to a narrower gap. So a place that symmetry doesn't fix is usually taken from those bands, and is only rough.", "The change that spin–orbit coupling makes to the gap is from HSE06 made self-consistent with it.", "In our tests on 16 gaps under 4 eV, HSE06 with the coupling was 0.2 eV narrower than measured on average, and it can be 1 eV narrower in an ionic crystal.", "Coordinates of k are in the reciprocal axes of the conventional cell."], "structure": {"cell": {"a": 6.299, "b": 4.273, "c": 13.092, "beta": 111.49}, "sites": [["Tl", "4e", 0.1861, 0.1615, 0.4103], ["P", "4e", 0.3585, 0.5068, 0.6819], ["O", "4e", 0.1457, 0.139, 0.1852], ["O", "4e", 0.3612, 0.6555, 0.5796], ["O", "4e", 0.4362, 0.7446, 0.282]], "relaxed_in": "r²SCAN", "starting_structure": "a calculated one from the Open Quantum Materials Database"}, "values": {"band_gap_eV": 5.05, "gap_type": "indirect", "valence_top_at": "Γ", "conduction_bottom_at": "near k = (0.38, 0, −0.17)", "least_direct_gap_eV": 5.27, "least_direct_gap_at": "near k = (0.32, 0, −0.18)", "band_gap_with_spin_orbit_eV": 4.87, "least_direct_gap_with_spin_orbit_eV": 5.09}, "ground_state": {"method": "r²SCAN", "program": "dft", "energy_above_hull_meV_per_atom": 0, "band_gap_eV": 4.29, "band_gap_with_spin_orbit_eV": 4.09, "magnetic_order": "none"}, "run_times": {"this_property": ["HSE06 single point with band energies, 2 runs (20 atoms): 12 s (12 k-points, bands at 2 k-points) and 24 s (18 k-points, bands at 8 k-points) on 16 vCPUs (AMD EPYC).", "HSE06+SOC single point with band energies (20 atoms, 12 k-points, bands at 2 k-points): 1.7 min on 16 vCPUs (AMD EPYC).", "Together these used 37 vCPU-minutes."]}}